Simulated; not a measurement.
{"formula": "Ba4ZrV3O12", "space_group": "C2", "property": "band gap and magnetic moments under pressure", "method": {"name": "r²SCAN+U (U = 1 eV on V), from cells of slightly less and more volume with the shape and atoms relaxed, at 0 K", "program": "dft", "known_error": "In our tests of r²SCAN on nine mostly stiff crystals without moments, the gap's dE/d ln V was on average 1.0 eV from the measured one and its dE/dP 7 meV per GPa, though a soft crystal's error per GPa can be many times that, and those tests say nothing of a magnet's slopes."}, "notes": ["The remaining notes are on the crystal's structure and ground state.", "r²SCAN+U can choose the wrong magnetic order, or give one to a crystal that really has none.", "A U can give moments to a compound with one d electron that really has none, as it does the metal SrVO₃, and VO₂, whose ions really pair.", "With a U, an order of the d orbitals can distort a crystal far more than it really does."], "caution": "Some of these results are doubtful; see the notes after them.", "values": {"gap_slope_with_pressure_meV_per_GPa": null, "gap_slope_with_log_volume_eV": null, "least_direct_gap_slope_with_log_volume_eV": 1.16, "log_moment_slope_with_log_volume": 1.05, "hydrostatic_bulk_modulus_GPa": 122}, "structure": {"cell": {"a": 10.052, "b": 5.797, "c": 9.961, "beta": 108.31}, "sites": [["Ba", "4c", 0.1315, 0, 0.3942], ["Ba", "4c", 0.2164, 0.4836, 0.1519], ["Zr", "2a", 0, 0.9873, 0], ["V", "2b", 0, 0.5155, 0.5], ["V", "4c", 0.0951, 0.4828, 0.7712], ["O", "4c", 0.0395, 0.7166, 0.867], ["O", "4c", 0.0437, 0.2343, 0.8737], ["O", "4c", 0.1081, 0.4869, 0.38], ["O", "4c", 0.1211, 0.7264, 0.6284], ["O", "4c", 0.1219, 0.2792, 0.6363], ["O", "4c", 0.2116, 0.9767, 0.1187]], "relaxed_in": "r²SCAN+U (U = 1 eV on V)", "starting_structure": "a calculated one from the Open Quantum Materials Database"}, "ground_state": {"method": "r²SCAN+U", "program": "dft", "energy_above_hull_meV_per_atom": 44, "band_gap_eV": 0.88, "magnetic_order": "antiferromagnetic"}, "notes_on_the_results": {"notes": ["With 2% less and more volume (steps of 0.02 in ln V), and the shape and atoms relaxed, in the same magnetic order, the pressure changes by +2.51 and −2.37 GPa, which is a bulk modulus of 122 GPa. Each 1% of volume changes a by 0.29%, b by 0.32% and c by 0.36%, and the angles too.", "The r²SCAN+U gap changes by −20 meV when squeezed and by +30 meV when stretched. Those make no single slope. The squeezed side alone gives a dE/d ln V of 1.00 eV and the stretched side 1.49, and neither counts as a result.", "The least direct gap changes by −22 meV when squeezed and by +24 meV when stretched, so its dE/d ln V is 1.16 eV and its dE/dP is −9.5 meV per GPa.", "The integral of the spin density's size, which is 0.17 μB per atom, changes by −2.42% when squeezed and by +1.76% when stretched, so d ln m/d ln V is 1.05.", "The remaining notes are on the crystal's structure and ground state.", "The crystal's relaxation began in space group R-3m with 20 atoms in the primitive cell, and didn't keep that symmetry.", "The lowest calculated mixture of competing phases rests on the fitted energy of V, with which that metal's compounds are usually off by 0.1 eV for each of its atoms, and seldom by over 0.3. Alloys and other metal-rich compounds of V are left out in r²SCAN+U, and one of them might lower the mixture.", "Against the structure on which the magnetic orders were first compared, the lowest one's relaxation strains the crystal by up to 1.2% and shifts atoms by up to 0.11 Å."]}, "run_times": {"this_property": ["r²SCAN+U relaxation in a fixed cell, 9 runs (40 atoms, 80 k-points, spin-polarised): from 2.2 min (1 step) to 11 min (7 steps) on 16 vCPUs, summing to 59 min.", "r²SCAN+U single point with band energies, 3 runs (40 atoms, 80 k-points, bands at 27 k-points, spin-polarised): 62 to 75 s each on 16 vCPUs (AMD EPYC), summing to 3.4 min.", "Together these used 17 vCPU-hours."]}}